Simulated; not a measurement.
{"formula": "CsMn2SnBr8", "space_group": "P-3", "property": "Bader charges", "method": {"name": "r²SCAN+U+rVV10 (U = 1.7 eV on Mn), with Bader's analysis of the density", "program": "our DFT code", "known_error": "In our tests on over 100 crystals, our DFT code's and VASP's mean charges of an element differed by 0.01 e in the median, and by about 0.3 e at most, in perchlorates, where our DFT code's match a calculation with all the electrons."}, "notes": ["Sites are numbered by element in the order of the structure's list, and are given only where an element's atoms differ by 0.05 e or more.", "A Bader charge is not an oxidation state: in a salt it's usually smaller, and in an alloy it also counts how the atoms share the space.", "Our own script averages the atoms' charges, and gives any maximum of the density on a bond between two like atoms of a non-metal or metalloid to those atoms.", "The values leave out spin–orbit coupling.", "The remaining notes are on the crystal's structure and ground state.", "In our tests on five chlorides and bromides, the gap in r²SCAN with a U was up to 1.5 eV too narrow.", "r²SCAN+U+rVV10 can choose the wrong magnetic order, or give one to a crystal that really has none."], "values": {"mean_charges_e": {"Cs": 0.87, "Mn": 1.3, "Sn": 1.43, "Br": -0.61}, "charges_of_unlike_sites_e": {"Br1": -0.68, "Br2": -0.59}, "mean_basin_volumes_Å3": {"Cs": 39.7, "Mn": 15.1, "Sn": 18.7, "Br": 37.7}}, "structure": {"cell": {"a": 6.807, "c": 9.727}, "sites": [["Cs", "1a", 0, 0, 0], ["Mn", "2d", "1/3", "2/3", 0.2522], ["Sn", "1b", 0, 0, 0.5], ["Br", "2d", "1/3", "2/3", 0.0024], ["Br", "6g", 0.025, 0.3407, 0.6696]], "relaxed_in": "r²SCAN+U+rVV10 (U = 1.7 eV on Mn)", "starting_structure": "a calculated one from the Alexandria database"}, "ground_state": {"method": "r²SCAN+U+rVV10", "program": "our DFT code", "energy_above_hull_meV_per_atom": 111, "magnetic_order": "ferromagnetic"}, "run_times": {"this_property": ["Our DFT code, r²SCAN+U+rVV10 single point with Bader charges (12 atoms, 150 k-points, spin-polarised): 41 s on 16 vCPUs (Intel Xeon)."]}}